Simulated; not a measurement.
{"formula": "CaMgSi2O6", "space_group": "C2/c", "property": "point defect", "of": {"defect": "P on Si's site"}, "method": {"name": "r²SCAN supercell at one k-point, searched from several starting structures in PBEsol, corrected for its size, and set against HSE06's band edges", "program": "VASP 6.6.1, with our DFT code for the band edges and the permittivity, and pydefect 0.10.1 for the correction", "known_error": "Twenty donors' levels were 0.15 eV from measured ones on average, but the seven deeper than 0.1 eV were 0.4 off and the worst 1.4; formation energies were 0.5 eV off for Schottky and Frenkel pairs, nearly all in halides, and a like calculation of neutral oxygen vacancies was 0.8 eV off."}, "notes": ["Charges from +1 to −1 were calculated, in a supercell of 80 atoms whose images lie 9.8 Å apart. There, at one mean-value k-point, away from Γ, VASP relaxed twelve defect structures with PBEsol, and then, with r²SCAN, the best at each charge that the defect held. A relaxation stops, often at its first step in the second functional, once it is predicted to gain under 4 meV more in the first or 8 meV in the second, and that gain is counted. One that runs out of steps may have up to 50 meV left. The size correction (after Kumagai and Oba) uses a static permittivity of 7.3 to 9.5 by axis.", "The remaining notes are on the crystal's structure and ground state.", "The gap in r²SCAN is typically 20 to 30% too narrow, by our tests."], "caution": "Some of these results are doubtful; see the notes after them.", "structure": {"cell": {"a": 9.759, "b": 8.907, "c": 5.26, "beta": 105.98}, "sites": [["Ca", "4e", 0, 0.1993, 0.25], ["Mg", "4e", 0, 0.5913, 0.25], ["Si", "8f", 0.2136, 0.0935, 0.7691], ["O", "8f", 0.1157, 0.4123, 0.1425], ["O", "8f", 0.1382, 0.2505, 0.6798], ["O", "8f", 0.1494, 0.0174, 0.0028]], "relaxed_in": "r²SCAN", "starting_structure": "a measured one from the Crystallography Open Database"}, "values": {"host_band_gap_eV": 7.01, "stable_charges": [1, -1], "further_charges_may_be_stable": true, "transition_levels": [{"charges": "+1/-1", "above_valence_band_eV": 5.01, "below_conduction_band_eV": 2.0}], "formation_energy_with_fermi_level_at_valence_band_top_eV": {"+1": -3.08, "-1": 6.94}, "formation_energy_with_fermi_level_in_mid_gap_eV": 0.42, "growth_for_these_energies": {"favours_the_defect": "most", "chemical_potentials_from_elements_at_0_K_eV": {"P": 0.0, "Si": -1.76}, "in_equilibrium_with": ["elemental P", "solid SiO₂ from the Materials Project", "solid Ca₃Mg₃(PO₄)₄ from the Materials Project"]}}, "ground_state": {"method": "r²SCAN", "program": "our DFT code", "energy_above_hull_meV_per_atom": 0, "magnetic_order": "none"}, "notes_on_the_results": {"notes": ["Aligned by the mean electrostatic potential, HSE06's valence-band top lies 0.84 eV below r²SCAN's, and its conduction-band bottom 0.22 eV above r²SCAN's, whose gap is 5.95 eV with the supercell's settings. Unless it is said below, a deep level stays put while those edges move, so its depth changes by that edge's shift.", "The level (+1/−1) takes more than one electron at once, but there the charge 0 lies 0.01 eV higher with its electron self-trapped (and its self-interaction taken out), so near that a negative U isn't shown.", "At a charge of +1, it has 4 O at 1.51 to 1.60 Å, where Si had 4 O at 1.59 to 1.69 Å. At a charge of −1, it has 3 O at 1.53 to 1.67 Å, where Si had 4 O at 1.59 to 1.69 Å (of which 1 O is now 3.00 Å away), and lies 1.0 Å off the site.", "The following capture's numbers are only for information, and aren't settled, since one of its two states is never stable. At a charge of 0 the defect can capture a hole from the valence-band top, which frees 5.02 eV. The atoms then move, by 3.9 amu^½ Å in mass-weighted distance, and give 3.35 eV to phonons, so the emission peaks at 1.67 eV. Of that relaxation, 0.47 eV is the correction for the cell's size, mostly for the ions' polarisation beyond it. The motion and its forces are only those within the cell. By the forces that set off that motion, the phonons' mean energy is 64 meV, and so the Huang–Rhys factor is 53. That makes the band 1.09 eV wide at half its height in the cold, and 1.19 eV at 300 K. The two states' parabolas cross 0.21 eV up, which is the classical barrier to capture without light. Any error in HSE06's gap passes into these energies. This capture is at the level (+1/0), 5.02 eV above the valence-band top and 1.99 eV below the conduction-band bottom. That isn't among the levels above, since the state at a charge of 0 misses being stable by 0.01 eV where it comes nearest. In that state the electron traps itself. 32% of its orbital is on one P, with 51% in all on three O nearby. The P's 4 bonds to O, of 1.51 to 1.60 Å, lengthen by between 0.03 and 0.17 Å. The P moves 0.22 Å relative to those neighbours.", "With the Fermi level at the valence-band top, the formation energy is 1.94 eV at a charge of 0. By these runs that charge is never stable.", "O₂ is taken as no richer than at 1000 K and 1 bar, and all else is at 0 K. With the Fermi level less than 3.08 eV above the valence-band top, or less than 0.07 eV below the conduction-band bottom, its energy is below zero, so it would form until it had pushed the Fermi level back.", "Only the nearest neighbours are listed, so longer bonds may be left out. HSE06 often makes so wide a gap too narrow, by a few tenths of an eV or, in the widest, by over 2 eV, so levels may lie further from one edge or both than is given, and one just inside the true gap may be missed. The edges' error also passes into the formation energies of charged states, and of those with a shallow or localised carrier.", "The remaining notes are on the crystal's structure and ground state.", "Learned potentials relaxed some other structures of this formula and put them higher, and DFT didn't calculate them, so one may still be lower."]}, "run_times": {"this_property": ["Our DFT code, r²SCAN single point (20 atoms, 45 k-points): 6 s on 4 vCPUs (AMD EPYC).", "Our DFT code, HSE06 single point (20 atoms, 30 k-points): 35 s on 16 vCPUs (AMD EPYC).", "Our DFT code, r²SCAN single point with band energies (20 atoms, 90 k-points, bands at 4 k-points): 21 s on 4 vCPUs (AMD EPYC).", "Our DFT code, r²SCAN DFPT Γ-point phonons, permittivity and Born charges with their ground state (20 atoms, 45 k-points, further k-points of its own for the field's response): 82 s on 16 vCPUs (Intel Xeon).", "pydefect, finite-size charge corrections, 19 runs: 2 to 5 s each on 4 vCPUs (AMD EPYC), summing to 56 s.", "Its runs, timed or not, include those on the perfect crystal, and any on an element, but not those behind its hull of competing phases."]}}